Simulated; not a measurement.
{"material": "amorphous SiO₂/largely crystalline HfO₂ with an oxide layer of 75% Pa and 25% Nb", "family": "dipole layers between amorphous silica and largely crystalline hafnia", "design": {"dopant": "Nb", "codopant": "Pa", "share": 75}, "added_cations_1e14_per_cm2": {"Nb": 1.81, "Pa": 5.44}, "method": "Learned potentials made this structure. NEP89 quenched the two films, and PET-MAD relaxed them, and then, with every mass set to 25 u, melted the middle of the stack at 5000 K, held it at 3200 K for 4.5 ps, cooled it to 1400 K in 9 ps and then to 100 K, and relaxed it. r²SCAN at 500 eV (PAW, Γ point, dipole correction) then relaxed it for up to 12 steps, towards 0.12 eV/Å. Atoms tagged 0 stayed where the potentials put them, and those tagged 2 moved as one body. The undoped stacks' and crystalline oxides' values were calculated beforehand in the DFT code, with the same PAW files. A threshold shift is the vacuum step of a blank, which is the same stack with a layer of HfO₂, less this stack's.", "check_against_measurements": "This method missed its check: for six elements, differences between mean shifts were 0.32 V off, where 0.25 was allowed and predicting no change gives 0.44. That supports a large change's direction, and not its size. The other quantities are unchecked. No measured shift was compared for Nb. No measured shift was compared for Pa.", "limits": "There is no silicon channel, gate metal or fixed charge, and the layer was put at the interface by hand. The potentials have no explicit long-range electrostatics. PET-MAD's energies favour large dipoles more than r²SCAN's do, so it probably exaggerates differences between layers. The slab's free faces can set its gap. The melt's height is fixed by an assumed volume for each oxide, which the added thickness mostly repeats.", "note": "This is one small glass. Its step scatters from glass to glass by 0.6 to 1.2 V, depending on the layer, so only the mean of many is a prediction. A state's shares are as the DFT code divides it among the atoms, and another division would give other shares.", "zero_of_the_shifts": "The blank only adds HfO₂ to HfO₂, which should shift nothing, yet its vacuum step lies 0.26 ± 0.05 V from that of the stack with no layer, for an unknown cause. So the zero of these shifts is unsure by about that much, and those from the blank were mostly more negative than the measured ones. This layer's mean shift is negative from the blank and positive from the stack with no layer, so the calculation doesn't show which way it moves a threshold.", "threshold_shift_of_all_cells_V": {"mean": -0.155, "standard_error": 0.06, "cells": 128, "mean_from_the_stack_with_no_layer": 0.11}, "r2SCAN": {"vacuum_step_hafnia_less_silica_eV": -1.095, "slab_gap_eV": 3.171, "highest_filled_state_shares": {"O": 0.95, "Si": 0.0, "Hf": 0.04, "Pa": 0.01, "Nb": 0.0}, "lowest_empty_state_shares": {"O": 0.11, "Si": 0.0, "Hf": 0.01, "Pa": 0.86, "Nb": 0.02}, "threshold_shift_V": -0.194, "largest_force_left_eV_per_angstrom": 0.089, "dopants": {"Nb": {"effective_coordination_number": 4.93, "oxygen_bond_angstrom": 1.944, "share_of_its_oxygens_on_Si": 0.3, "share_of_its_oxygens_on_Hf": 0.3}, "Pa": {"effective_coordination_number": 5.58, "oxygen_bond_angstrom": 2.189, "share_of_its_oxygens_on_Si": 0.21, "share_of_its_oxygens_on_Hf": 0.68}}, "Si_O_Si_bridges": 41, "oxygens_on_one_Si": 14, "O_O_bonds": 0}, "structure_from_the_learned_potentials": {"cell_angstrom": [10.5, 10.5, 30.0], "elements": "O O O Si O Si Si Si Si O O O Si O O Si O O Si O Si O O Si O Si O Si O Si O O O O O Si O O Si O Si O O O O O O Si O O O O O O O Si O Si Si Si Si O Si O O O O O Si O O O O Hf O Hf Hf O O O O O O O O O Hf Hf O O O Hf O Hf O O O O Hf O Hf O O O Hf O Hf Hf O O O O Hf Hf Hf O Hf Hf O Hf O O O Hf Hf Hf O O O Hf O Hf O O O O O O O O Hf O O O O Pa O O Nb O Pa O Nb O O O O O Pa O Pa O O O O O Pa O Pa O O O", "tags": "1010011110010111110000110000100011111101010100100001000111101011010101002212212212222111212111222221221121112122122111121111221212211121211112221111111111111111111111111111", "positions_angstrom": [[0.645, 4.187, 10.392], [8.64, 5.703, 7.676], [2.335, 9.762, 9.219], [5.654, 4.928, 6.866], [6.681, 10.021, 8.976], [5.374, 0.352, 8.692], [1.379, 7.765, 15.654], [2.307, 8.73, 12.732], [1.709, 4.884, 9.387], [6.353, 4.644, 8.313], [8.553, 8.902, 7.558], [5.042, 1.585, 12.589], [1.719, 0.686, 8.657], [7.348, 1.275, 11.17], [10.389, 3.466, 12.9], [8.595, 0.303, 11.548], [4.465, 9.762, 7.903], [9.984, 1.041, 11.826], [2.967, 1.622, 6.088], [2.766, 3.223, 5.777], [8.082, 9.222, 9.055], [2.188, 3.916, 8.146], [7.438, 7.825, 9.729], [1.002, 4.094, 11.952], [8.873, 7.211, 5.529], [7.969, 4.474, 8.523], [9.904, 9.843, 5.517], [2.728, 4.519, 6.731], [5.829, 3.406, 10.875], [0.227, 0.651, 6.058], [0.451, 7.987, 6.898], [4.494, 1.259, 5.595], [8.969, 4.942, 14.905], [8.976, 9.9, 10.203], [8.11, 4.562, 10.125], [3.534, 8.759, 8.784], [1.362, 1.321, 10.107], [6.372, 0.568, 16.371], [8.563, 2.838, 6.135], [1.269, 5.503, 12.861], [8.208, 5.837, 6.105], [4.896, 0.969, 10.112], [2.876, 1.287, 7.682], [1.96, 1.271, 12.794], [8.455, 3.114, 7.749], [5.592, 3.574, 6.001], [2.564, 3.597, 12.059], [9.53, 8.482, 6.344], [0.432, 0.506, 7.674], [6.58, 5.996, 6.058], [1.726, 0.815, 5.396], [2.744, 7.475, 11.814], [4.114, 5.325, 6.992], [0.811, 6.047, 8.685], [7.326, 1.817, 5.72], [5.133, 8.604, 13.298], [6.019, 8.55, 11.911], [1.051, 0.69, 11.62], [6.032, 7.677, 10.534], [1.43, 6.865, 7.433], [5.8, 1.793, 11.202], [1.761, 5.754, 6.282], [6.836, 4.658, 11.15], [7.265, 4.69, 12.69], [8.563, 4.352, 5.449], [7.04, 6.501, 19.082], [5.712, 1.647, 7.833], [4.638, 8.06, 9.778], [5.797, 2.002, 6.262], [5.915, 6.05, 10.926], [2.737, 7.598, 8.063], [9.898, 2.016, 5.754], [8.034, 3.111, 22.791], [9.507, 10.11, 24.175], [1.78, 3.34, 15.059], [9.509, 3.11, 24.175], [1.67, 8.36, 23.072], [9.388, 8.459, 20.768], [0.303, 4.858, 24.543], [2.783, 6.61, 22.788], [8.969, 4.899, 17.644], [5.504, 6.612, 22.594], [8.362, 1.361, 24.604], [3.111, 4.86, 24.602], [8.032, 6.613, 22.792], [2.997, 5.376, 10.219], [0.224, 3.207, 20.423], [0.124, 6.707, 20.407], [0.302, 8.36, 24.546], [6.462, 3.142, 18.896], [5.503, 10.11, 22.594], [0.294, 9.95, 20.424], [1.46, 4.91, 20.937], [4.45, 0.028, 16.462], [0.257, 3.109, 22.587], [5.551, 1.36, 24.551], [2.785, 3.11, 22.787], [8.363, 8.362, 24.604], [4.257, 3.109, 24.178], [0.938, 1.336, 20.888], [6.92, 1.361, 23.079], [3.11, 1.361, 24.601], [1.465, 8.351, 20.912], [9.02, 2.666, 19.435], [6.922, 4.861, 23.078], [4.195, 4.705, 20.512], [5.424, 6.566, 20.384], [2.912, 8.164, 18.688], [0.254, 10.109, 22.588], [9.505, 10.176, 18.737], [0.255, 6.61, 22.589], [8.364, 4.863, 24.603], [8.027, 8.46, 19.226], [6.918, 8.361, 23.081], [1.672, 4.858, 23.072], [6.58, 1.371, 21.008], [7.917, 4.553, 19.327], [3.461, 2.356, 13.47], [0.729, 6.266, 15.676], [4.254, 10.11, 24.178], [6.638, 8.354, 20.842], [4.44, 9.407, 18.134], [4.109, 8.372, 20.505], [0.382, 4.628, 14.491], [1.671, 1.36, 23.072], [9.508, 6.61, 24.175], [4.159, 6.54, 18.796], [5.552, 4.859, 24.548], [3.401, 4.218, 17.394], [4.255, 6.609, 24.178], [5.506, 3.109, 22.594], [2.761, 4.989, 19.146], [8.902, 0.173, 15.902], [6.716, 5.682, 15.866], [3.11, 8.36, 24.6], [1.487, 3.351, 18.879], [0.302, 1.361, 24.543], [1.552, 6.579, 18.932], [2.064, 0.203, 16.39], [1.467, 9.754, 18.713], [5.323, 2.997, 20.55], [2.782, 10.11, 22.788], [8.031, 10.111, 22.791], [5.55, 8.36, 24.553], [4.074, 1.428, 17.806], [7.867, 1.459, 17.855], [7.701, 2.911, 16.515], [1.671, 8.213, 14.127], [0.349, 10.351, 17.136], [3.92, 1.64, 15.27], [5.167, 10.218, 20.316], [6.971, 10.274, 18.945], [7.518, 0.188, 14.663], [0.064, 1.665, 17.188], [3.732, 9.449, 13.126], [1.271, 9.582, 11.828], [9.576, 7.214, 18.656], [9.477, 4.986, 20.513], [3.699, 5.666, 12.269], [2.628, 7.983, 16.65], [8.724, 6.612, 16.652], [4.755, 7.05, 13.603], [8.212, 10.054, 12.958], [4.538, 4.201, 13.659], [7.358, 1.915, 14.13], [0.074, 8.639, 16.171], [6.934, 4.084, 14.728], [4.03, 1.461, 20.481], [2.454, 2.472, 16.93], [7.791, 8.308, 17.107], [6.664, 4.811, 20.983], [5.907, 9.404, 14.508]]}, "structure_after_r2SCAN": {"cell_angstrom": [10.5, 10.5, 30.0], "elements": "O O O Si O Si Si Si Si O O O Si O O Si O O Si O Si O O Si O Si O Si O Si O O O O O Si O O Si O Si O O O O O O Si O O O O O O O Si O Si Si Si Si O Si O O O O O Si O O O O Hf O Hf Hf O O O O O O O O O Hf Hf O O O Hf O Hf O O O O Hf O Hf O O O Hf O Hf Hf O O O O Hf Hf Hf O Hf Hf O Hf O O O Hf Hf Hf O O O Hf O Hf O O O O O O O O Hf O O O O Pa O O Nb O Pa O Nb O O O O O Pa O Pa O O O O O Pa O Pa O O O", "tags": "1010011110010111110000110000100011111101010100100001000111101011010101002212212212222111212111222221221121112122122111121111221212211121211112221111111111111111111111111111", "positions_angstrom": [[0.643, 4.191, 10.37], [8.64, 5.703, 7.676], [2.341, 9.769, 9.224], [5.654, 4.928, 6.866], [6.681, 10.021, 8.976], [5.372, 0.349, 8.687], [1.233, 7.829, 15.568], [2.228, 8.735, 12.643], [1.715, 4.886, 9.373], [6.353, 4.644, 8.313], [8.553, 8.902, 7.558], [4.961, 1.596, 12.573], [1.719, 0.686, 8.657], [7.294, 1.26, 11.198], [10.376, 3.469, 12.847], [8.546, 0.296, 11.576], [4.468, 9.753, 7.9], [9.926, 1.061, 11.827], [2.967, 1.622, 6.088], [2.766, 3.223, 5.777], [8.082, 9.222, 9.055], [2.188, 3.916, 8.146], [7.423, 7.807, 9.692], [0.999, 4.103, 11.925], [8.873, 7.211, 5.529], [7.969, 4.474, 8.523], [9.904, 9.843, 5.517], [2.728, 4.519, 6.731], [5.816, 3.407, 10.877], [0.227, 0.651, 6.058], [0.451, 7.987, 6.898], [4.494, 1.259, 5.595], [8.912, 4.767, 14.935], [8.935, 9.874, 10.248], [8.109, 4.566, 10.122], [3.531, 8.76, 8.783], [1.318, 1.339, 10.086], [6.229, 0.524, 16.342], [8.563, 2.838, 6.135], [1.279, 5.49, 12.842], [8.208, 5.837, 6.105], [4.872, 0.965, 10.099], [2.876, 1.287, 7.682], [1.904, 1.306, 12.752], [8.455, 3.114, 7.749], [5.592, 3.574, 6.001], [2.571, 3.626, 12.027], [9.53, 8.482, 6.344], [0.432, 0.506, 7.674], [6.58, 5.996, 6.058], [1.726, 0.815, 5.396], [2.631, 7.427, 11.792], [4.114, 5.325, 6.992], [0.811, 6.047, 8.685], [7.326, 1.817, 5.72], [5.06, 8.657, 13.182], [6.022, 8.589, 11.853], [0.989, 0.713, 11.59], [6.028, 7.67, 10.504], [1.43, 6.865, 7.433], [5.753, 1.79, 11.202], [1.761, 5.754, 6.282], [6.83, 4.657, 11.131], [7.3, 4.686, 12.659], [8.563, 4.352, 5.449], [6.766, 6.558, 19.076], [5.712, 1.647, 7.833], [4.618, 8.037, 9.777], [5.797, 2.002, 6.262], [5.902, 6.048, 10.934], [2.737, 7.598, 8.063], [9.898, 2.016, 5.754], [7.73, 3.147, 22.742], [9.204, 10.146, 24.126], [1.741, 3.368, 15.035], [9.206, 3.146, 24.126], [1.367, 8.396, 23.023], [9.098, 8.491, 20.678], [-0.0, 4.894, 24.494], [2.48, 6.646, 22.738], [8.666, 4.98, 17.594], [5.201, 6.648, 22.544], [8.059, 1.397, 24.555], [2.808, 4.896, 24.552], [7.728, 6.649, 22.742], [3.014, 5.377, 10.191], [-0.016, 3.241, 20.373], [-0.14, 6.749, 20.35], [-0.001, 8.397, 24.497], [6.273, 3.132, 18.868], [5.2, 10.146, 22.545], [0.003, 9.984, 20.372], [1.189, 4.945, 20.879], [4.294, 0.019, 16.452], [-0.047, 3.145, 22.538], [5.248, 1.396, 24.501], [2.482, 3.146, 22.738], [8.059, 8.398, 24.555], [3.954, 3.145, 24.128], [0.659, 1.366, 20.834], [6.617, 1.397, 23.03], [2.806, 1.397, 24.552], [1.166, 8.382, 20.869], [8.807, 2.729, 19.345], [6.618, 4.897, 23.028], [3.932, 4.72, 20.472], [5.138, 6.602, 20.348], [2.654, 8.179, 18.657], [-0.049, 10.145, 22.539], [9.239, 10.285, 18.668], [-0.049, 6.647, 22.54], [8.06, 4.899, 24.554], [7.746, 8.472, 19.128], [6.615, 8.398, 23.032], [1.369, 4.894, 23.023], [6.323, 1.398, 20.956], [7.658, 4.626, 19.284], [3.4, 2.372, 13.478], [0.564, 6.329, 15.551], [3.951, 10.146, 24.129], [6.34, 8.416, 20.779], [4.187, 9.435, 18.156], [3.81, 8.387, 20.472], [0.322, 4.608, 14.451], [1.368, 1.396, 23.022], [9.204, 6.647, 24.126], [3.899, 6.553, 18.75], [5.248, 4.895, 24.499], [3.191, 4.192, 17.402], [3.951, 6.645, 24.129], [5.203, 3.145, 22.544], [2.507, 5.01, 19.112], [8.76, 0.268, 15.929], [6.742, 5.846, 15.661], [2.806, 8.396, 24.55], [1.286, 3.336, 18.851], [-0.001, 1.397, 24.494], [1.296, 6.601, 18.878], [1.876, 0.194, 16.42], [1.167, 9.725, 18.673], [5.076, 3.017, 20.501], [2.479, 10.146, 22.739], [7.728, 10.147, 22.742], [5.247, 8.396, 24.504], [3.945, 1.451, 17.739], [7.651, 1.5, 17.873], [7.398, 2.922, 16.496], [1.592, 8.302, 14.07], [0.113, 10.393, 17.076], [3.713, 1.551, 15.246], [4.929, 10.218, 20.279], [6.69, 10.291, 18.904], [7.38, 0.225, 14.655], [-0.034, 1.73, 17.146], [3.66, 9.472, 12.948], [1.196, 9.603, 11.758], [9.341, 7.247, 18.568], [9.219, 5.028, 20.455], [3.663, 5.664, 12.227], [2.451, 8.003, 16.6], [8.665, 6.674, 16.532], [4.69, 7.098, 13.478], [8.167, 10.067, 13.003], [4.538, 4.206, 13.666], [7.207, 1.939, 14.095], [-0.098, 8.678, 16.061], [6.847, 4.112, 14.674], [3.802, 1.473, 20.415], [2.257, 2.448, 16.942], [7.602, 8.3, 17.031], [6.389, 4.841, 20.931], [5.777, 9.468, 14.404]]}, "run_times": ["melt and quench of 2 cells with the learned potential PET-MAD, 64 runs (172 atoms): 2,257 to 5,533 s each on 4 vCPUs (AMD EPYC, Intel Xeon).", "r²SCAN relaxation, 128 runs (172 atoms): 308 to 2,374 s each on 16 vCPUs (AMD EPYC, Intel Xeon).", "HSE06 single point, 4 runs (172 atoms): 555 to 691 s each on 16 vCPUs (AMD EPYC)."]}